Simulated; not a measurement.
{"formula": "Zr3Ni4Bi4", "space_group": "I-42m", "property": "lattice thermal conductivity", "of": {"temperature_K": 300}, "method": {"name": "the phonons' Boltzmann equation with three-phonon, four-phonon and isotope scattering, and wave-like tunnelling between branches, on forces from r²SCAN", "program": "The DFT code, phono3py 4.13 and FourPhonon 1.3, with our own scripts for the force constants", "known_error": "In our test of r²SCAN near 300 K on 44 crystals that are bonded in three dimensions, it lay typically 13% above single crystals' measured values and 50% above polycrystals', and one in ten was off by a factor of 2."}, "notes": ["The crystal is taken as perfectly ordered, and any mixing of its elements on one kind of site, as in a solid solution, would usually lower the conductivity, and greatly if their masses differ widely.", "The conductivity is a mean over directions, for the perfect lattice as it is at 0 K, whether or not that survives to this temperature.", "The force constants were fitted to the forces in 126 randomly displaced supercells, with Born charges found by perturbation theory with r²SCAN.", "The strongest bonds set the cubic forces' share, which says little of a loosely held atom.", "The carriers' medians are weighted by the heat that each mode carries, and that of the free path needn't be the product of the other two. These medians follow whichever modes still carry the heat, so more scattering can raise them.", "Branches are counted from the lowest at each wavevector.", "The phonons' mesh has 810 wavevectors, and a listed mode's share of the heat is that of all its equivalent wavevectors together. The modes nearest Γ also stand for the longer waves that the mesh misses, so their shares, and those of the lowest frequencies, depend on the mesh.", "Tunnelling between branches is in the conductivity, and is left out of the shares of the heat and of the medians.", "An element's sites are numbered in the order in which the structure lists them.", "Wavevectors q are in the reciprocal axes of the conventional cell.", "The vibrations are calculated without spin–orbit coupling, which can shift them with such heavy atoms."], "caution": "The crystal's structure or ground state is in some doubt; see the notes after the results.", "structure": {"cell": {"a": 6.205, "c": 12.228}, "sites": [["Zr", "2a", 0, 0, 0], ["Zr", "4d", 0, 0.5, 0.25], ["Ni", "8i", 0.2345, 0.2345, 0.1301], ["Bi", "4c", 0, 0.5, 0], ["Bi", "4e", 0, 0, 0.2682]], "relaxed_in": "r²SCAN", "starting_structure": "a calculated one from the Open Quantum Materials Database"}, "values": {"conductivity_W_per_m_K": 6.3, "conductivity_by_axis_W_per_m_K": {"a": 6.3, "b": 6.3, "c": 6.3}, "isotopically_pure_conductivity_W_per_m_K": 6.4, "conductivity_in_100_nm_grains_W_per_m_K": 3.3, "conductivity_by_axis_within_one_100_nm_grain_W_per_m_K": {"a": 3.4, "b": 3.4, "c": 3.2}, "frequency_below_which_heat_is_carried_in_100_nm_grains_cm-1": {"50%": 55, "90%": 113}, "percent_of_heat_by_the_lowest_three_branches_in_100_nm_grains": 60, "lattice_thermal_diffusivity_mm2_per_s": 3.4, "isochoric_heat_capacity_MJ_per_m3_K": 1.84, "heat_carriers": {"median_free_path_nm": 99, "median_speed_km_per_s": 2.2, "median_lifetime_ps": 43, "percent_of_heat_capacity_that_carries_half_the_heat": 0.79}, "frequency_below_which_heat_is_carried_cm-1": {"50%": 40, "90%": 101}, "percent_of_heat_by_frequency_cm-1": {"0 to 20": 12, "20 to 40": 38, "40 to 60": 24, "60 to 80": 6, "80 to 100": 9, "100 to 120": 6, "over 120": 4}, "percent_of_heat_by_branch": {"1": 27, "2": 24, "3": 27, "4": 2, "5": 1, "6": 1, "7 to 33": 18}, "modes_that_carry_the_most_heat": [{"branch": 3, "at": "q = (1/9, 0, 1/5)", "equivalent_wavevectors": 8, "frequency_cm-1": 34, "speed_km_per_s": 4.0, "lifetime_ps": 79, "percent_of_heat": 5.6}, {"branch": 3, "at": "q = (1/9, 0, 0)", "equivalent_wavevectors": 4, "frequency_cm-1": 27, "speed_km_per_s": 4.3, "lifetime_ps": 85, "percent_of_heat": 4.2}, {"branch": 1, "at": "q = (1/9, 0, 1/5)", "equivalent_wavevectors": 8, "frequency_cm-1": 19, "speed_km_per_s": 2.3, "lifetime_ps": 120, "percent_of_heat": 3.0}, {"branch": 3, "at": "q = (0, 0, 1/5)", "equivalent_wavevectors": 2, "frequency_cm-1": 24, "speed_km_per_s": 4.3, "lifetime_ps": 130, "percent_of_heat": 2.9}, {"branch": 3, "at": "q = (1/9, 1/9, 1/5)", "equivalent_wavevectors": 8, "frequency_cm-1": 42, "speed_km_per_s": 3.9, "lifetime_ps": 47, "percent_of_heat": 2.8}, {"branch": 1, "at": "q = (1/9, 0, 0)", "equivalent_wavevectors": 4, "frequency_cm-1": 14, "speed_km_per_s": 2.3, "lifetime_ps": 190, "percent_of_heat": 2.7}, {"branch": 3, "at": "q = (1/9, 1/9, 0)", "equivalent_wavevectors": 4, "frequency_cm-1": 36, "speed_km_per_s": 4.0, "lifetime_ps": 66, "percent_of_heat": 2.4}, {"branch": 2, "at": "q = (1/9, 0, 1/5)", "equivalent_wavevectors": 8, "frequency_cm-1": 21, "speed_km_per_s": 2.5, "lifetime_ps": 85, "percent_of_heat": 2.3}], "heat_capacity_weighted_anharmonic_linewidth_percent_of_frequency": 0.62, "cubic_forces_at_classical_thermal_displacements_percent_of_harmonic": 14, "four_phonon_percent_of_heat_carrying_phonons_scattering": 3, "tunnelling_percent_of_conductivity": 2}, "ground_state": {"method": "r²SCAN", "program": "dft", "energy_above_hull_meV_per_atom": 0, "magnetic_order": "none"}, "notes_on_the_results": {"notes": ["The conductivity would be 3% higher without four-phonon scattering, and unchanged in the relaxation-time approximation.", "Our own correction for the longest sound waves, which phono3py's mesh samples poorly, gives 13% of the conductivity.", "The grains' walls are taken to scatter every phonon. The conductivity in grains includes 0.11 W/(m K) of tunnelling, which was calculated again with the walls' scattering added to the modes' widths. The values by axis within one grain include tunnelling.", "By the fitted force constants, the lowest optical mode at Γ is 73 cm⁻¹, moving the atoms mostly perpendicular to c, with 91% of its kinetic energy on Bi (82% on Bi1); and the lowest mode of the waves that double the cell, at the zone-boundary point q = (0, 0, 1), is 51 cm⁻¹, moving the atoms mostly perpendicular to c, with 71% of its kinetic energy on Bi (39% on Bi2 and 32% on Bi1), 16% on Zr (16% on Zr2) and 13% on Ni. A mode can be low because its atoms are heavy, so these shares needn't show which atom is held most loosely.", "A separate calculation of its harmonic spectrum, by frozen waves, found no imaginary mode at its own wavevectors.", "The remaining notes are on the crystal's structure and ground state.", "Spin–orbit coupling narrows the gap in r²SCAN little, if at all. In our tests on such compounds of Pb, Bi or Po, that gap was typically 20 to 30% narrower than HSE06's, which may itself be too wide."]}, "run_times": {"this_property": ["Drawing of randomly displaced supercells: 1 s on 4 vCPUs (Intel Xeon).", "r²SCAN single point, 102 runs: from 10 s (55 atoms, 6 k-points) to 36 s (55 atoms, 16 k-points) on 16 vCPUs, summing to 35 min.", "r²SCAN single point, 28 runs (33 atoms): from 24 s (9 k-points) to 46 s (12 k-points) on 4 vCPUs (AMD EPYC), summing to 16 min.", "r²SCAN DFPT permittivity and Born charges with their ground state (11 atoms, 5×5×5 k-mesh, further k-points of its own for the field's response): 46 s on 16 vCPUs (AMD EPYC).", "phono3py and FourPhonon, phonon Boltzmann transport with three-phonon scattering and randomly sampled four-phonon processes, after a fit of force constants to given forces (11 atoms, 810 three-phonon q-points): 2.5 min on 16 vCPUs (AMD EPYC).", "Together these used 11 vCPU-hours."]}}